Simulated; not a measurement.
{"formula": "Ba3Ga2TiO8", "space_group": "P-3m1", "property": "orbital make-up of the electronic states", "method": {"name": "r²SCAN, with Löwdin's projections of the states", "program": "our DFT code", "known_error": "In our tests on 61 crystals, our DFT code and VASP agreed within 0.05 eV on a centre and 1 point on a share nine times in ten, but another choice of orbitals often changes a share by 10 to 60% of itself, and typically moves a centre by 0.1 eV, or by 0.3 for an early metal's d and 0.7 for a metal's p."}, "notes": ["Our DFT code projects the states on free atoms' orbitals, made orthogonal by Löwdin's method, and our own script averages over energy, so counts and shares are approximate.", "A shell's centre is the mean energy of the middle 80% of its filled states, over all its element's atoms, and its marks are the means around their 10% and 90% points. Its count includes its share of the bonds, so a formally empty shell has one too.", "What a shell has below the lowest energy that is counted, as in the 2s bands of N, O and F, is left out, so its count can be short.", "Energies are from the valence-band top, and states are counted down to −12 eV, or −17 for Ba 5p and Ga 4s. A shell may have gaps between its marks, so its centre is a mean and needn't be a level. Weight in a distant band can pull a mark far out, and the centre too.", "The shares of the highest filled and the lowest empty state are means over any states that are degenerate with them. Those within 0.3 eV can differ, since a flatter band nearby can outweigh that state.", "The rest of the states lies in shells that aren't named, such as most elements' outer s, or in no orbital, as between the atoms. Most metals' empty p shells aren't projected on, so their neighbours' counts and shares take in part of that weight.", "The empty d shell of Ba is projected on for the shares, and not for the counts.", "The d shell of Ba is wide enough to take in part of the neighbours' states, so its weight in the filled states can be too high.", "These states are calculated without spin–orbit coupling, which would split Ba 5p.", "The remaining notes are on the crystal's structure and ground state.", "In a wide-gap oxide of Ti, V, Nb, Ta, Mo or W, the gap in r²SCAN is typically 0 to 15% below the measured edge of absorption, by our tests."], "values": {"filled_shells": {"Ba 5p": {"electrons_per_atom": 5.9, "centre_eV": -10.67, "lower_mark_eV": -11.3, "upper_mark_eV": -9.2}, "Ga 4s": {"electrons_per_atom": 0.5, "centre_eV": -5.54, "lower_mark_eV": -6.6, "upper_mark_eV": -3.3}, "Ga 4p": {"electrons_per_atom": 0.8, "centre_eV": -3.12, "lower_mark_eV": -7.0, "upper_mark_eV": -1.2}, "Ti 3d": {"electrons_per_atom": 2.0, "centre_eV": -3.33, "lower_mark_eV": -5.2, "upper_mark_eV": -1.9}, "O 2p": {"electrons_per_atom": 5.1, "centre_eV": -1.94, "lower_mark_eV": -4.5, "upper_mark_eV": -0.5}}, "shares_within_0.3_eV_of_the_valence_band_top_percent": {"O 2p": 93, "Ba 5d": 4, "Ga 4p": 1, "the rest": 2}, "shares_within_0.3_eV_of_the_conduction_band_bottom_percent": {"Ti 3d": 79, "O 2p": 14, "Ba 5d": 4, "Ga 4p": 1, "the rest": 2}, "shares_of_the_highest_filled_state_percent": {"O 2p": 95, "Ba 5d": 2, "the rest": 2}, "shares_of_the_lowest_empty_state_percent": {"Ti 3d": 82, "O 2p": 8, "Ba 5d": 5, "Ga 4p": 2, "the rest": 2}}, "structure": {"cell": {"a": 5.697, "c": 7.387}, "sites": [["Ba", "1a", 0, 0, 0], ["Ba", "2d", "1/3", "2/3", 0.3363], ["Ga", "2d", "1/3", "2/3", 0.7691], ["Ti", "1b", 0, 0, 0.5], ["O", "2d", "1/3", "2/3", 0.0077], ["O", "6i", 0.1614, 0.8386, 0.6594]], "relaxed_in": "r²SCAN", "starting_structure": "a calculated one from the Alexandria database"}, "ground_state": {"method": "r²SCAN", "program": "our DFT code", "energy_above_hull_meV_per_atom": 67, "magnetic_order": "none"}, "notes_on_the_results": {"notes": ["The highest energy at which Ba 5p holds most of the states is −10.14 eV, and the next band begins 3.85 eV above that."]}, "run_times": {"this_property": ["Our DFT code, r²SCAN single point with density of states, 2 runs (14 atoms, 100 k-points, 968-point k-mesh for the density of states): 14 to 15 s each on 16 vCPUs (AMD EPYC).", "Of these, the runs added for the analysis of the shells (methods run: r²SCAN) used 4.0 vCPU-minutes.", "Of these, the runs added for the analysis of the band edges (methods run: r²SCAN) used 3.7 vCPU-minutes.", "A calculation may also rest on runs that weren't added for it."]}}